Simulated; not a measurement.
{"title": "F• breaking the Ge–Ge back bond of (*Ge)₂GeBr₂, on Ge(100)-(2×1), with one Br on each dimer atom (after 1 Br₂)", "sort": "a radical's attack on a back bond", "process": "chemical etching, by neutral molecules or atoms in a vacuum, with no ions, light or solvent", "equation": "(*Ge)₂GeBr₂ + F(g) → (*Ge)GeBr₂F + *Ge•", "notation": "A star marks an atom that is bound to the rest of the solid, a dot a dangling bond, and (g) one molecule or atom in the gas.", "surface": "Ge(100)-(2×1), with one Br on each dimer atom. It was made from the H-ended face, with Br in place of each H. The surface had already been through (*Ge)₂(*GeBr)GeBr + Br₂(g) → (*Ge)₂GeBr₂ + *GeBr₂. Each earlier step gave the lowest such product that a search found, whatever its barrier. Br81 also leans on Ge52, at 2.7 Å, which the site's formula leaves out.", "molecules": ["F, fluorine atom"], "series": [{"series": "A radical breaks one of a surface atom's bonds (the surface: Ge(100)-(2×1), with one Br on each dimer atom; the site: 1; the bond: to *Ge (a back bond); the atom's end groups: Br₂; the atom's bonds to the solid: 2; the atom that the radical attacks: the reacting one; the earlier steps: 1 × Br₂)", "what_changes": "the etchant", "here": "F"}, {"series": "A radical breaks one of a surface atom's bonds (the etchant: F; the atom's end groups: Br₂; the atom's bonds to the solid: 2; the atom that the radical attacks: the reacting one; the earlier steps: 1 × Br₂; the kind of bond: one to the solid)", "what_changes": "the surface and its site", "here": "Ge(100)-(2×1), with one Br on each dimer atom; site 1; (*Ge)₂GeBr₂; bond to *Ge (a back bond)"}, {"series": "A radical breaks one of a surface atom's bonds (the etchant: F; the surface: Ge(100)-(2×1), with one Br on each dimer atom; the site: 1; the atom's end groups at first: Br; the atom that the radical attacks: the reacting one; the kind of bond: one to the solid; the earlier steps' gas: Br₂)", "what_changes": "the number of earlier steps on that atom", "here": "1, (*Ge)₂GeBr₂, bond to *Ge (a back bond)"}], "method": {"slab": "The slab was cut from the bulk crystal, with 7 atomic layers and an H-capped back. The lowest 2 layers and their H are held. For this record DFT relaxed all but the 32 held atoms of the slab's 82 (Ge₅₆H₁₆Br₁₀), in a periodic cell of 11.31 by 11.31 Å at 90° (1.28 nm²) that is 25 Å high.", "dft": "Plane-wave PAW DFT, with a cutoff of 570 eV (around which the plane waves fade out), a 2×2 mesh of k-points shifted from Γ by 0.5 and 0.5 of a step, Gaussian smearing of 0.01 eV and a dipole correction. Each gas is one molecule in a box, at the same cutoff. Structures were converged on r²SCAN+rVV10's own forces, to 0.03 eV/Å unless a doubt says otherwise, by our optimiser, in which a learned potential only chooses the next point. Each energy is then a single point with a search for lower electronic states, magnetic ones included. The values in HSE06-D3(BJ), rev-vdW-DF2 and RPBE are such single points on r²SCAN+rVV10's structures, and not those methods' own minima or saddles. RPBE has no dispersion term, so can put a state that dispersion binds, as it does a large adsorbed molecule, far too high.", "search": "Paths were searched with the potential PET-MAD (PET-MAD-S 1.6, learned from r²SCAN without spin), with D3(BJ) added. From 2 choices of reacting atoms it relaxed 80 poses with the bonds half made, tried to climb from 16 of them to saddles, and drove the bonds from 26 other starts, and found 0 paths. A path, or another reaction altogether, may exist. Beside those counts, a second search from 40 new starts, with another learned potential, offered DFT no further path. Paths that begin after some other reaction were refused. That was so for 2 of the first search's tries, so another reaction may come first. Products with no other broken bond were also sought from every side of the bond. In a further try DFT led the etchant to the bond along 3 open lines, which PET-MAD had helped to choose. On a line, one of the etchant's atoms was held near points 0.2 Å apart while the rest relaxed roughly, and was then let go. Saddles were sought freely from the humps of any line that ended as asked. Of 3 starts, 1 gave the step's new bonds with no other change, and 2 took the etchant to another atom or bond. That gave no whole path that could be used.", "zero_point_terms": "They are harmonic, from the vibrations of 11 atoms at and around the reacting bonds, with all the others held.", "warnings": "The optimiser's points go through the program's interface for dynamics, which can warn of a trajectory's energy whenever the search jumps to an unrelated structure. A real change of electronic state at a given structure shows against its single point, and is then listed as a doubt."}, "known_errors": ["For five abstractions of H from silanes and germane by H or Br atoms in the gas, whose measured activation energies are 0.03 to 0.22 eV, r²SCAN+rVV10 and HSE06-D3(BJ) gave no barrier, and CCSD(T) on r²SCAN+rVV10's paths was 67% too low, so all missed our mark. The highest step of one atom's removal didn't predict the measured activation energies of eight whole etches of Si and SiO₂, and missed our mark. Three of those, all by halogens or their atoms, had a stage for which no path to a stable product was found, and the other five were off by 0.8 eV on average (about 80%).", "In a random 44 steps with a whole barrier, a harder search from another seed moved that by a mean 0.04 eV (3%), and lowered no highest saddle by over 0.05 eV, but in two it found only a barrier 0.3 or 0.5 eV (5 or 48%) higher. Of eight with a partial or stray path, it lowered one by 1.05 eV (75% of those barriers' mean). Of 11 with no barrier, it gave a saddle in one. ", "Energies are electronic ones, extrapolated to no smearing, with no zero-point, thermal or entropy terms and no spin–orbit coupling. They hold for this slab and coverage, and the slab's size wasn't varied for this case.", "A surface that earlier steps prepared may not be in its lowest form. ", "So the lack of a path doesn't show that this step is hard."], "doubts": ["Semilocal DFT spreads an unpaired electron too widely, which usually lowers a radical's barriers, and can remove them.", "Some of these results are doubtful; see the notes after them."], "reacting_bonds": {"mechanism_searched": "The radical binds to the reacting Ge atom, and the bond parts. An attack on the bond's other atom is another step.", "where_the_product's_search_began": "directly", "bonds_to_form": ["Ge49–F83"], "bonds_to_break": ["Ge49–Ge41"]}, "outcome": "No path for this step was found, so the barrier is unknown. The search ended thus: “The search with the potential found no path.” The product is the lowest that a separate search with the potential found, relaxed by DFT.", "values": [{"quantity": "barrier", "definition": "No path was found.", "eV": null}, {"quantity": "reaction energy, with further reactions", "definition": "The energy of the surface after the step less that of the reactants apart. It's negative where the step releases energy. It isn't that of the equation as written, since other bonds have changed too (in the surface after the step, Ge41–Br73 formed).", "eV": {"r²SCAN+rVV10": -4.17, "HSE06-D3(BJ)": -3.81, "rev-vdW-DF2": -4.36, "RPBE": -4.03}, "agreement": "The slab's 3 methods with dispersion agree on the sign, and span 0.55 eV, or 13% of r²SCAN+rVV10's value. RPBE, without dispersion, has the same sign as r²SCAN+rVV10.", "zero_point_term_to_add_eV": {"r²SCAN+rVV10": 0.04}}], "notes": ["rev-vdW-DF2's values are less sure, since the program warned of the surface after the step (changed spin)."], "states": {"about": "All of these are r²SCAN+rVV10's, unless a key names another method. An atom's number is its place in the cell, and a bonded neighbour is any atom within about 1.3 times the sum of the covalent radii, which at a saddle can be a mere contact. Energies count from the surface before the step, with any arriving gas far away. Bader's charges are left out where their basins were doubtful, and on a slab with covalent bonds between like atoms, where their signs can mislead. Löwdin's are on another scale, and are too positive by the electrons that their orbitals miss, as their mean shows. Atoms' moments are Hirshfeld's. A slab's gap and edges are those of the whole thin slab at its k-points, surface states and underside included, so they aren't the material's own. Those points omit Γ, so they can overstate even the slab's gap, and serve only to compare states. The dipole is the whole cell's, and is positive where its positive end is on top.", "in_order": [{"state": "the surface before the step", "is": "a minimum", "lengths_Å": {"Ge49–Ge41": 2.43}, "bonded_neighbours_Å": {"Ge41": "Ge49 2.43, Ge36 2.43, Ge56 2.44, Ge33 2.48", "Ge49": "Br73 2.29, Br81 2.39, Ge42 2.41, Ge41 2.43"}, "loewdin_charges_e": {"Ge41": -0.01, "Ge49": 0.38, "mean of all atoms": 0.03}, "gap_eV": {"r²SCAN+rVV10": 1.07, "HSE06-D3(BJ)": 1.46}, "band_edges_from_the_vacuum_eV": {"r²SCAN+rVV10": {"highest_filled": -5.97, "lowest_empty": -4.9}, "HSE06-D3(BJ)": {"highest_filled": -6.2, "lowest_empty": -4.74}}, "dipole_e_Å": -0.88}, {"state": "the arriving gas", "is": "an atom of F", "bonded_neighbours_Å": {"F83": "none"}, "loewdin_charges_e": {"F83": 0.0, "mean of all atoms": 0.0}, "moments_muB": {"molecule": 1.0, "F83": 1.0}}, {"state": "the surface after the step", "is": "a minimum", "energy_eV": -4.17, "lengths_Å": {"Ge49–F83": 1.79, "Ge49–Ge41": 4.67}, "bonded_neighbours_Å": {"Ge41": "Br73 2.40, Ge33 2.44, Ge56 2.45, Ge36 2.49", "Ge49": "F83 1.79, Br81 2.38, Br74 2.77, Br73 2.82, Ge42 2.76", "F83": "Ge49 1.79"}, "loewdin_charges_e": {"Ge41": 0.17, "Ge49": 0.65, "F83": -0.5, "mean of all atoms": 0.03}, "moments_muB": {"cell": 1.0, "Ge42": 0.28, "Ge49": 0.14, "Br81": 0.13}, "gap_eV": {"r²SCAN+rVV10": 0.44, "HSE06-D3(BJ)": 0.72}, "band_edges_from_the_vacuum_eV": {"r²SCAN+rVV10": {"highest_filled": -5.74, "lowest_empty": -5.3}, "HSE06-D3(BJ)": {"highest_filled": -5.91, "lowest_empty": -5.19}}, "dipole_e_Å": -0.98, "other_bonds_since_the_reactants": "Ge41–Br73 and Ge49–Br74 formed, and Ge52–Br81 parted"}]}, "structures": {"about": "Positions in Å of the reacting groups and the atoms that hold them, with the vacuum along +z. The minima and saddles are r²SCAN+rVV10's. The slab is periodic in its plane, so two bonded atoms may be printed a cell apart.", "the surface before the step": "Ge33 2.80 5.65 12.70; Ge36 5.78 2.78 12.54; Ge41 4.31 4.12 13.94; Ge42 7.15 7.13 13.82; Ge49 5.77 5.65 15.12; Ge56 3.40 2.30 15.30; Br73 4.45 6.82 16.58; Br74 8.03 8.54 17.25; Br81 7.25 4.72 16.75", "the surface after the step": "Ge33 2.75 5.62 12.56; Ge36 5.72 2.92 12.55; Ge41 4.06 4.12 13.98; Ge42 7.10 6.93 14.11; Ge49 6.36 7.08 16.76; Ge56 3.31 2.19 15.29; Br73 4.10 5.72 15.78; Br74 8.65 8.52 17.36; Br81 5.67 6.86 19.03; F83 5.60 8.62 16.23"}, "notes_on_the_results": {"doubts": ["The layer is crowded, with a Br of the reacting atom 3.09 Å from another atom's, and the energies include that strain or its relief.", "By the surface after the step, Ge41–Br73 formed, and Ge52–Br81 parted too. The equation doesn't show that, and the energies include it.", "Before the step Br81 bridges the reacting atom and another, which the site's formula doesn't show.", "The program warned of the electronic state or energy of the surface after the step (changed spin)."]}, "run_times": ["r²SCAN+rVV10 relaxation, with the learned potential PET-MAD choosing the steps, 13 runs (80 to 83 atoms): 38 to 2,561 s each on 16 vCPUs (AMD EPYC, AMD EPYC 9755, Intel Xeon).", "r²SCAN+rVV10 single point, with a search for lower electronic states, 16 runs (80 to 83 atoms): 90 to 794 s each on 16 vCPUs (AMD EPYC, AMD EPYC 9755, Intel Xeon).", "search for the lowest product with the learned potential PET-MAD and D3(BJ), 2 runs (82 to 83 atoms): 268 to 277 s each on 16 vCPUs (AMD EPYC, Intel Xeon).", "r²SCAN+rVV10 relaxation of a molecule in the DFT code, with the learned potential PET-MAD choosing the steps, 2 runs (1 to 2 atoms): 9 to 19 s each on 8 vCPUs (AMD EPYC).", "r²SCAN+rVV10 single point of a molecule in the DFT code, with a search for lower electronic states, 2 runs (1 to 2 atoms): 12 to 22 s each on 8 vCPUs (AMD EPYC).", "relaxations with the learned potential PET-MAD and D3(BJ) (82 atoms): 109 s on 8 vCPUs (Intel Xeon).", "search for the step's paths with the learned potential PET-MAD and D3(BJ), 2 runs (83 atoms): 3,191 to 3,294 s each on 16 vCPUs (AMD EPYC, Intel Xeon).", "starts for a second search with the learned potential PET-MAD and D3(BJ), 2 runs (83 atoms): 209 to 244 s each on 8 vCPUs (AMD EPYC, Intel Xeon).", "searches for saddles and their ends with a learned potential, and not DFT, 2 runs (83 atoms): 75 to 87 s each on one shared H100.", "rev-vdW-DF2 single point of a molecule in the DFT code, with a search for lower electronic states (1 atoms): 17 s on 8 vCPUs (AMD EPYC).", "RPBE single point of a molecule in the DFT code, with a search for lower electronic states (1 atoms): 8 s on 8 vCPUs (AMD EPYC).", "HSE06-D3(BJ) single point of a molecule in the DFT code, with a search for lower electronic states (1 atoms): 10 s on 8 vCPUs (AMD EPYC).", "rev-vdW-DF2 single point, with a search for lower electronic states, 3 runs (82 to 83 atoms): 156 to 211 s each on 16 vCPUs (AMD EPYC, Intel Xeon).", "RPBE single point, with a search for lower electronic states, 3 runs (82 to 83 atoms): 193 to 396 s each on 16 vCPUs (Intel Xeon).", "HSE06-D3(BJ) single point, with a search for lower electronic states, 3 runs (82 to 83 atoms): 24 to 30 s each on one H100.", "r²SCAN+rVV10 force constants by finite differences in the DFT code, 6 runs (82 to 83 atoms): 1,260 to 4,848 s each on 16 vCPUs (AMD EPYC 9755, Intel Xeon 6975P-C).", "r²SCAN+rVV10 force constants by finite differences in the DFT code (1 atoms): 24 s on 8 vCPUs (AMD EPYC).", "single points on a second search's paths with the learned potential PET-MAD and D3(BJ) (83 atoms): 82 s on 4 vCPUs (AMD EPYC).", "r²SCAN+rVV10 search for saddles and their ends in the DFT code, with the learned potential PET-MAD choosing the steps, 2 runs (83 atoms): 4,166 to 5,208 s each on 16 vCPUs (Intel Xeon, Intel Xeon 6975P-C).", "rev-vdW-DF2 single points on 3 structures in the DFT code, with a search for lower electronic states (83 atoms): 1,168 s on 16 vCPUs (Intel Xeon 6975P-C).", "RPBE single points on 3 structures in the DFT code, with a search for lower electronic states (83 atoms): 754 s on 16 vCPUs (Intel Xeon 6975P-C).", "HSE06-D3(BJ) single points on 3 structures in the DFT code, with a search for lower electronic states (83 atoms): 106 s on one H100.", "search for open lines to the bond with the learned potential PET-MAD and D3(BJ) (83 atoms): 444 s on 16 vCPUs (AMD EPYC).", "r²SCAN+rVV10 search for a direct attack in the DFT code, with the learned potential PET-MAD choosing the steps, 3 runs (83 atoms): 2,865 to 4,405 s each on 16 vCPUs (AMD EPYC).", "search for an intact product with the learned potential PET-MAD and D3(BJ) (83 atoms): 518 s on 16 vCPUs (AMD EPYC)."]}